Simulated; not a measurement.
{"formula": "Ba3Mo2O8", "space_group": "C2", "property": "electronic permittivity and Born charges", "method": {"name": "HSE06 perturbation theory, with the ions held, on the structure from r²SCAN+U (U = 2.7 eV on Mo), in its magnetic order", "program": "dft", "known_error": "In our tests of HSE06 on 15 magnetic insulators, beside four in which it gave no value or didn't finish, the electronic permittivity was typically 6% from the measured one, and no crystal's mean error was much over 10%, except in two compounds of Eu, whose values were 20 and 51% too high, but no tested crystal had a moment on a 4d or 5d metal."}, "notes": ["The indices and the reflectance, at normal incidence, hold well below the gap and above the vibrations, and the polarisability is by Clausius and Mossotti's relation. A single permittivity is a mean over directions, and the single index and the reflectance follow from the mean electronic permittivity. The principal indices are listed lowest first, and the birefringence is their spread.", "Tensors have x along a and y in the plane of a and b, and a Born tensor is that of the atom at its site's listed position, with a row for each direction of the field. An element's sites are numbered in the structure's order.", "The structure's stability wasn't tested in HSE06.", "The remaining notes are on the crystal's structure and ground state.", "The gap in r²SCAN+U may be too narrow, but a U on Mo or W can also open a gap in a crystal that is really a metal.", "r²SCAN+U can choose the wrong magnetic order, or give one to a crystal that really has none.", "A U can give moments to a compound with one d electron that really has none, as it does the metal SrVO₃, and VO₂, whose ions really pair.", "With a U, an order of the d orbitals can distort a crystal far more than it really does."], "values": {"electronic_permittivity": 3.75, "refractive_index": 1.94, "principal_refractive_indices": [1.929, 1.934, 1.947], "birefringence": 0.018, "reflectance_below_the_gap": 0.102, "electronic_polarisability_Å3_per_formula_unit": 25.1, "electronic_permittivity_tensor": [[3.74, 0, 0.03], [0, 3.74, 0], [0.03, 0, 3.77]], "born_charges_e": [{"site": "Ba1", "mean": 2.76, "tensor": [[2.93, 0, 0], [0, 2.91, 0], [-0.08, 0, 2.44]]}, {"site": "Ba2", "mean": 3.05, "tensor": [[2.83, -0.07, 0], [0.04, 2.8, -0.09], [-0.06, -0.26, 3.53]]}, {"site": "Mo", "mean": 4.06, "tensor": [[3.85, 0.09, 0.25], [0.13, 4.08, -0.54], [0.37, -0.34, 4.26]]}, {"site": "O1", "mean": -2.15, "tensor": [[-1.85, -0.88, -0.44], [-0.89, -2.98, -0.71], [-0.37, -0.47, -1.61]]}, {"site": "O2", "mean": -2.14, "tensor": [[-1.99, 0.75, -0.41], [0.82, -2.51, 0.6], [-0.52, 0.7, -1.92]]}, {"site": "O3", "mean": -2.02, "tensor": [[-1.14, -0.11, -0.1], [-0.07, -1.37, 0.62], [-0.22, 0.71, -3.56]]}, {"site": "O4", "mean": -2.18, "tensor": [[-3.16, -0.02, 0.7], [0.05, -1.47, -0.1], [0.84, -0.16, -1.93]]}]}, "structure": {"cell": {"a": 10.433, "b": 5.952, "c": 7.898, "beta": 116.34}, "sites": [["Ba", "2a", 0, 0, 0], ["Ba", "4c", 0.2041, 0.9668, 0.6057], ["Mo", "4c", 0.0984, 0.4679, 0.7875], ["O", "4c", 0.0129, 0.7207, 0.298], ["O", "4c", 0.0341, 0.2411, 0.3117], ["O", "4c", 0.1926, 0.369, 0.0314], ["O", "4c", 0.2319, 0.4694, 0.6945]], "relaxed_in": "r²SCAN+U (U = 2.7 eV on Mo)", "starting_structure": "a calculated one from the Open Quantum Materials Database"}, "ground_state": {"method": "r²SCAN+U", "program": "dft", "energy_above_hull_meV_per_atom": 73, "magnetic_order": "antiferromagnetic"}, "notes_on_the_results": {"notes": ["The remaining notes are on the crystal's structure and ground state.", "The crystal's relaxation began in space group R-3m with 13 atoms in the primitive cell, and didn't keep that symmetry."]}, "run_times": {"this_property": ["HSE06 single point (26 atoms, 15 k-points, spin-polarised): 7.0 min on 16 vCPUs (AMD EPYC).", "HSE06 DFPT permittivity and Born charges with their ground state (26 atoms, 15 k-points, spin-polarised): 46 min on 32 vCPUs (AMD EPYC).", "Together these used 27 vCPU-hours."]}}